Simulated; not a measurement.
{"formula": "Ba4Mn3ScO12", "space_group": "R-3m", "property": "magnetic ground state among collinear orders", "method": {"name": "r²SCAN+U (U = 1.7 eV on Mn)", "program": "dft", "known_error": "On oxides and halides with a U in our tests, it told rightly whether a magnet has a net moment or is an antiferromagnet in 158 of 184, missed measured ordered moments by 0.3 μB on average, and gave an order to 10 of 11 that really have none. Its competing phases and elements may have used one too. Put on one zero, their energies agreed within 0.13 meV per atom in nine of ten, but about one magnetic run in fifty ended in another state."}, "notes": ["The moments are spins alone, and a site's is that within a sphere whose radius is about 0.4 of its atom's shortest bond.", "A label such as Mn1 counts that element's sites, in the structure's order."], "caution": "Some of these results are doubtful; see the notes after them.", "values": {"magnetic_order": "antiferromagnetic", "kind_of_order_is_decided_in_this_method": false, "net_moment_μB_per_formula_unit": 0.0, "site_moments_μB": {"Mn1": [2.53, -2.53], "Mn2": [2.43, -2.43], "O1": [0.04, -0.04], "O2": [0.09, -0.09, 0.02, -0.02]}, "list_of_orders": [{"order": "spins opposed in all of the Mn1–Mn2 pairs at 2.55 Å and none of the Mn2–Mn2 pairs at 5.39 Å", "energy_meV_per_magnetic_atom": -1.4}, {"order": "parallel spins", "energy_meV_per_magnetic_atom": 0}, {"order": "spins opposed in half of the Mn1–Mn2 pairs at 2.55 Å and none of the Mn2–Mn2 pairs at 5.39 Å", "energy_meV_per_magnetic_atom": 1.5}, {"order": "the ground state's order (spins opposed in all of the Mn1–Mn2 pairs at 2.55 Å and 2/3 of the Mn2–Mn2 pairs at 5.39 Å)", "energy_meV_per_magnetic_atom": 3.3}]}, "structure": {"cell": {"a": 5.736, "c": 27.969}, "sites": [["Ba", "6c", 0, 0, 0.2138], ["Ba", "6c", 0, 0, 0.3713], ["Mn", "3a", 0, 0, 0], ["Mn", "6c", 0, 0, 0.0903], ["Sc", "3b", 0, 0, 0.5], ["O", "18h", 0.1467, 0.8533, 0.9568], ["O", "18h", 0.1592, 0.8408, 0.1246]], "relaxed_in": "r²SCAN+U (U = 1.7 eV on Mn)", "starting_structure": "a guess, made by putting other elements into another crystal's structure, and relaxing or resizing it with learned potentials"}, "ground_state": {"method": "r²SCAN+U", "program": "dft", "energy_above_hull_meV_per_atom": 0}, "notes_on_the_results": {"notes": ["By their coarse meshes of k-points, the list's energies can be several meV off.", "The magnetic order is undecided, since the lowest states are too close to rank with confidence. One of them has a net moment of 2.0 μB per formula unit, and the values are for another. Spins are opposed in all of the Mn1–Mn2 pairs at 2.52 Å.", "This is the lowest state found from 22 collinear starts. The list's distances and energies, per Mn, are from rougher runs with fewer k-points, on the structure relaxed from parallel spins. With the two compared states relaxed and with the full k-points, this state lies 4.6 meV per Mn below parallel spins. The order that is lowest in the list ends 0.5 meV per Mn above this one. The list leaves out further states, from +1.5 up.", "In its magnetic order, a distortion strains the crystal by up to 0.7% and shifts atoms by up to 0.02 Å, which is averaged out in the structure that is given.", "The electrons with a U may settle in several states, and this is the lowest that a search found in this cell.", "The ground state's Fermi level lies less than 0.1 eV below a gap of about 2.6 eV, with 2 holes between them for every 40 atoms. A functional without exact exchange, or a high symmetry, can spread out a carrier that the real crystal traps.", "The crystal comes out as a metal with its U, which suits insulators: a U favours moments, and an order of charges or orbitals that would open a gap can be missed."]}}